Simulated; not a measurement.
{"formula": "Ag4Br3F2", "space_group": "C2/c", "property": "magnetic ground state among collinear orders", "method": {"name": "r²SCAN", "program": "dft", "known_error": "On oxides and halides that come out as metals without a U in our tests, it told rightly whether a magnet has a net moment or is an antiferromagnet in 25 of 44, and gave moments to 32 of 38 that have no magnetic order. Its competing phases and elements may have used any of our builds. Put on one zero, their energies agreed within 0.13 meV per atom in nine of ten, but about one magnetic run in fifty ended in another state."}, "caution": "Some of these results are doubtful; see the notes after them.", "structure": {"cell": {"a": 13.893, "b": 7.848, "c": 7.724, "beta": 105.52}, "sites": [["Ag", "8f", 0.1075, 0.178, 0.3569], ["Ag", "8f", 0.1905, 0.4522, 0.8646], ["Br", "4e", 0, 0.4674, 0.25], ["Br", "8f", 0.1197, 0.1305, 0.0018], ["F", "8f", 0.1985, 0.3669, 0.5955]], "relaxed_in": "r²SCAN", "starting_structure": "a calculated one from the Alexandria database"}, "values": {"magnetic_order": "none", "kind_of_order_is_decided_in_this_method": true, "net_moment_μB_per_formula_unit": 0.0}, "ground_state": {"method": "r²SCAN", "program": "dft", "energy_above_hull_meV_per_atom": 38}, "notes_on_the_results": {"notes": ["No lower state came from starting with parallel or opposed spins.", "By the formula's charges, there are holes on its Ag or its anions, which r²SCAN may spread too far. So the real crystal may have moments or a gap, as most other salts with such holes do in our calculations."]}}